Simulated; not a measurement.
{"formula": "MoSeI", "space_group": "F-43m", "property": "Bader charges", "method": {"name": "r²SCAN, with Bader's analysis of the density", "program": "our DFT code", "known_error": "In our tests on over 100 crystals, our DFT code's and VASP's mean charges of an element differed by 0.01 e in the median, and by about 0.3 e at most, in perchlorates, where our DFT code's match a calculation with all the electrons."}, "notes": ["A Bader charge is not an oxidation state: in a salt it's usually smaller, and in an alloy it also counts how the atoms share the space.", "Our own script averages the atoms' charges, and gives any maximum of the density on a bond between two like atoms of a non-metal or metalloid to those atoms.", "The values leave out spin–orbit coupling.", "The remaining notes are on the crystal's structure and ground state.", "The gap in r²SCAN is typically 20 to 30% too narrow, by our tests."], "structure": {"cell": {"a": 10.616}, "sites": [["Mo", "16e", 0.0945, 0.0945, 0.0945], ["Se", "16e", 0.8678, 0.8678, 0.8678], ["I", "16e", 0.3724, 0.3724, 0.3724]], "relaxed_in": "r²SCAN", "starting_structure": "a calculated one from the Open Quantum Materials Database"}, "values": {"mean_charges_e": {"Mo": 0.96, "Se": -0.56, "I": -0.4}, "mean_basin_volumes_Å3": {"Mo": 14.8, "Se": 25.9, "I": 34.0}}, "ground_state": {"method": "r²SCAN", "program": "our DFT code", "energy_above_hull_meV_per_atom": 19, "magnetic_order": "none"}, "run_times": {"this_property": ["Our DFT code, r²SCAN single point with Bader charges (12 atoms, 5×5×5 k-mesh): 28 s on 4 vCPUs (Intel Xeon)."]}}